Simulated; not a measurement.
{"formula": "MgSc8S4", "space_group": "I4/m", "property": "optical response and colour of a metal", "method": {"name": "r²SCAN", "program": "dft", "known_error": "In our tests on 21 metals, its reflectance near 633 nm missed the measured one by 4 percentage points in the median, but by 19 to 28 in copper, TiN and AuAl₂, and in an earlier test by 38 in VN."}, "notes": ["The spectrum is that of independent particles, without local fields or spin–orbit coupling. The free electrons' damping isn't calculated, but taken as 0.1 eV. The transitions between bands are smeared by 0.1 eV, and their lifetimes, which would smooth peaks and dips, are left out.", "A reflectance is a flat surface's at normal incidence, and the colour is that of its mirror reflection in daylight. They and ε are means over polarisations. The film is free-standing and has that mean ε, and the sunlight is AM1.5G. The sphere is far smaller than the wavelength, and a value for a range is a mean over photon energy.", "The lowest plasmon is taken as the first energy at which ε₁ rises through zero with an ε₂ under 2, or under 5 if that zero is sharp. The strongest peak of energy loss can lie far higher. Over 8 eV ε₁ often grazes zero, so the plasmon can be many eV wide, and another zero could have counted. Its energy hasn't been tested against measurement."], "values": {"unscreened_plasma_energy_of_free_electrons_eV": 2.09, "least_unscreened_plasma_energy_over_polarisations_eV": 1.94, "polarisation_of_plasmon_and_onset": "along c", "lowest_plasmon_eV": 12.42, "interband_onset_eV": null, "reflectance_percent": {"450 nm": 41, "550 nm": 45, "633 nm": 44, "650 nm": 44}, "permittivity_at_633_nm": {"ε1": 0.71, "ε2": 12}, "interband_ε2": {"0.5 eV": 48, "0.75 eV": 46, "1 eV": 33, "1.25 eV": 17, "1.5 eV": 14, "2 eV": 12, "3 eV": 7.7, "5 eV": 5.6}, "colour_CIELAB": {"L*": 72, "a*": -2, "b*": 4, "C*": 5}, "sunlight_absorbed_by_an_opaque_piece_percent": 49, "daylight_through_a_10_nm_film_percent": 37, "width_of_hyperbolic_range_eV": 0.0, "absorption_of_a_small_sphere_in_water_um2_per_um3": {"400 to 700 nm": 24, "700 to 1350 nm": 8.5}, "mean_interband_ε2_from_800_to_2500_nm": 31}, "structure": {"cell": {"a": 12.273, "c": 3.626}, "sites": [["Mg", "2a", 0, 0, 0], ["Sc", "8h", 0.0445, 0.3442, 0], ["Sc", "8h", 0.3297, 0.3667, 0], ["S", "8h", 0.1558, 0.6857, 0]], "relaxed_in": "r²SCAN", "starting_structure": "a calculated one from the Alexandria database"}, "ground_state": {"method": "r²SCAN", "program": "dft", "energy_above_hull_meV_per_atom": 59, "magnetic_order": "none"}, "notes_on_the_results": {"notes": ["The free electrons' plasma energy is 2.09 eV (1.9 across c and 2.4 along c). The plasmon is given for light polarised along c, where the crystal conducts best. That polarisation's ε₁ first rises through zero at 0.35 eV, but with an ε₂ of 54 that is too damped to count as a plasmon. The lowest zero that is sharp, or has little loss, is the plasmon at 12.42 eV.", "For light polarised along c, the ε₂ of the transitions between bands is already over 1 at 0.3 eV, the lowest energy that is looked at, so no onset is given. A clear window, in which it stays under 1 just above the plasmon, is looked for only where the plasmon lies under 5 eV.", "At 633 nm, depending on the polarisation, it reflects 45% across c and 43% along c, a contrast of 2 points.", "The absorption of a small sphere of it in water has no strong, clear peak between 0.5 and 5 eV, but rises to 70 μm² per μm³ by 5 eV. The sphere's plasmon needs ε₁ near −3.5 and a small ε₂.", "From 2.43 eV to 3.03 eV, ε₁ is negative for one polarisation and positive for another, and that is the widest of several such stretches. But to count as hyperbolic it has to be larger in size than ε₂ in both, and no such range is 0.05 eV wide. Within that stretch it comes nearest at 2.69 eV, where ε is −0.70 + 9.0i across c and 0.74 + 9.5i along c."]}, "run_times": {"this_property": ["r²SCAN single point with independent-particle optics (13 atoms, 324 k-points, 162-point k-mesh for the optics, 180 bands, k·p interpolation between the k-points): 31 s on 16 vCPUs (AMD EPYC)."]}}